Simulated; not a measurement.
{"formula": "CsAcNb2O7", "space_group": "P4/mmm", "property": "relaxed structure and formation energy", "method": {"name": "r²SCAN", "program": "dft", "known_error": "On oxides and halides in our tests, it missed measured formation enthalpies by 0.07 eV per atom and volumes by 1% on average."}, "notes": ["A learned potential took the relaxation's first steps, and DFT finished it. No distortion of lower symmetry was looked for, except any that an order of spins or orbitals brings, so the crystal may be unstable against one.", "The values with spin–orbit coupling rest on a further run, with no atom moved. All the others leave it out.", "The hull is built from a list of measured and predicted phases of these elements, in the same method. Most of those were relaxed by a learned potential and then loosely by DFT, which in a few left the potential's cell as it was.", "In our tests the cohesive energies of 22 transition metals missed by 0.4 eV per atom on average, and a compound carries its elements' errors in proportion.", "A label such as O1 counts that element's sites, in the structure's order.", "The formation energy is relative to bcc Cs, fcc Ac, bcc Nb and O₂ molecules.", "Our list of phases has no other structure of this formula, so none was compared.", "Actinium has no stable isotope, so this crystal is radioactive.", "The gap in r²SCAN is typically 20 to 30% too narrow, by our tests."], "structure": {"cell": {"a": 3.925, "c": 11.438}, "sites": [["Cs", "1a", 0, 0, 0], ["Ac", "1b", 0, 0, 0.5], ["Nb", "2h", 0.5, 0.5, 0.2959], ["O", "1d", 0.5, 0.5, 0.5], ["O", "2h", 0.5, 0.5, 0.1414], ["O", "4i", 0, 0.5, 0.3312]], "relaxed_in": "r²SCAN", "before_relaxation": {"source": "a calculated one, made by putting other elements into a structure from the Materials Project or the Crystallography Open Database and relaxing it with the learned potential PET-OMat", "space_group": "P4/mmm", "cell": {"a": 3.968, "c": 11.641}, "sites": [["Cs", "1a", 0, 0, 0], ["Ac", "1b", 0, 0, 0.5], ["Nb", "2h", 0.5, 0.5, 0.2979], ["O", "1d", 0.5, 0.5, 0.5], ["O", "2h", 0.5, 0.5, 0.1429], ["O", "4i", 0, 0.5, 0.3339]]}}, "values": {"formation_energy_eV_per_atom": -3.117, "energy_above_hull_meV_per_atom": 0, "cohesive_energy_eV_per_atom": 6.48, "band_gap_eV": 2.1, "gap_is_direct": false, "least_direct_gap_eV": 2.32, "density_g_per_cm3": 6.2, "volume_Å3_per_atom": 16.02, "magnetic_order": "none", "formation_energy_with_spin_orbit_eV_per_atom": -3.114, "band_gap_with_spin_orbit_eV": 2.02, "least_direct_gap_with_spin_orbit_eV": 2.2, "dimensions_of_bonding": 3, "is_polar": false, "nearest_neighbours_Å": {"Nb–O": 1.77, "Ac–O": 2.75, "Cs–O": 3.21}, "neighbours": {"Cs": "8 O at 3.21 Å [CsO₈ cube]", "Ac": "12 O (8 at 2.75 and 4 at 2.78 Å) [AcO₁₂ cuboctahedron]", "Nb": "6 O (1 at 1.77, 4 at 2.00 and 1 at 2.33 Å) [NbO₆ octahedron, uneven bonds, angles 78 to 102°]", "O1": "2 Nb at 2.33 Å (180° apart) and 4 Ac at 2.78 Å", "O2": "1 Nb at 1.77 Å and 4 Cs at 3.21 Å", "O3": "2 Nb at 2.00 Å (157° apart) and 2 Ac at 2.75 Å"}, "shortest_distances_of_other_pairs_Å": {"Ac–Nb": 3.63, "Cs–Cs": 3.93, "Ac–Ac": 3.93, "Nb–Nb": 3.93}, "lowest_mixture_of_other_formulas": [{"formula": "AcNbO4", "space_group": "I4_1/a", "share_of_atoms": 0.545, "formation_energy_eV_per_atom": -3.424, "structure_is_by_analogy": true}, {"formula": "CsNbO3", "space_group": "P2_1/c", "share_of_atoms": 0.455, "formation_energy_eV_per_atom": -2.732, "structure_is_from": "the Materials Project"}], "energy_above_that_mixture_meV_per_atom": -7}, "notes_on_the_results": {"notes": ["Through its 12 O, Ac shares faces with 4 Ac and 8 Nb, and corners with 4 Ac. Through its 6 O, Nb shares faces with 4 Ac, and corners with 5 Nb (Nb–O–Nb 157 to 180°). That count leaves out Cs.", "No moments survive from a start with parallel spins.", "The band gap is indirect, from M to Γ. The least direct gap lies at Γ."]}, "run_times": {"relaxation_and_ground_state": ["r²SCAN single point, 3 runs (11 atoms): from 7 s (32 k-points) to 28 s (256 k-points) on 4 vCPUs (Intel Xeon), summing to 55 s.", "r²SCAN relaxation (11 atoms, 50 k-points, 6 steps): 42 s on 4 vCPUs (Intel Xeon 6975P-C).", "r²SCAN single point with band energies, 2 runs (11 atoms, 50 k-points): 8 s (bands at 44 k-points) and 12 s (bands at 12 k-points) on 4 vCPUs.", "r²SCAN+SOC single point with band energies (11 atoms, 32 k-points, bands at 10 k-points): 44 s on 4 vCPUs (AMD EPYC 9R45).", "Together these used 11 vCPU-minutes."]}}